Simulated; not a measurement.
{"formula": "SrSc2S4", "space_group": "Pnma", "property": "shifts of the vibrations at Γ with pressure", "method": {"name": "harmonic modes at Γ, from force constants by perturbation theory in r²SCAN, in cells with 2% less and more volume, with the shape and atoms relaxed", "program": "The DFT code, with our own scripts for the modes and their slopes", "known_error": "In our tests on 14 insulators without moments, half of 62 measured slopes, all under 10 cm⁻¹ per GPa, were met within 0.4, and nine in ten within 1.1."}, "notes": ["A Grüneisen parameter is −d ln ν/d ln V, and a slope is that times the frequency over the bulk modulus, both at zero pressure and 0 K.", "In our tests, two codes' Grüneisen parameters differed by up to 0.15 for lines above 170 cm⁻¹, and mostly by up to 0.4 for those from 90 to 150, and none under 90 was compared. For a line near 90 cm⁻¹ that pressure softens fast, they were −5.9 and −4.4.", "Polar modes are taken at their transverse frequencies.", "The remaining notes are on the crystal's structure and ground state.", "The gap in r²SCAN is typically 20 to 30% too narrow, by our tests."], "values": {"highest_mode_slope_cm-1_per_GPa": 4.5, "highest_mode_gruneisen_parameter": 0.91, "least_gruneisen_parameter_of_modes_from_50_cm-1": 0.2, "modes": [{"frequency_cm-1": 70, "symmetry": "Ag", "allowed_in": "Raman", "gruneisen_parameter": 0.2, "slope_cm-1_per_GPa": 0.2, "kinetic_energy_and_motion": "Sr 43%, S 32%, Sc 26%"}, {"frequency_cm-1": 72, "symmetry": "B3u", "allowed_in": "infrared", "gruneisen_parameter": 1.1, "slope_cm-1_per_GPa": 1.1, "kinetic_energy_and_motion": "Sr 39%, S 34%, Sc 26%"}, {"frequency_cm-1": 75, "symmetry": "Au", "allowed_in": "neither Raman nor infrared", "gruneisen_parameter": 1.2, "slope_cm-1_per_GPa": 1.2, "kinetic_energy_and_motion": "Sr 35%, S 34%, Sc 31%"}, {"frequency_cm-1": 77, "symmetry": "B1u", "allowed_in": "infrared", "gruneisen_parameter": 1.7, "slope_cm-1_per_GPa": 1.8, "kinetic_energy_and_motion": "Sr 47%, S 27%, Sc 26%"}, {"frequency_cm-1": 81, "symmetry": "B1g", "allowed_in": "Raman", "gruneisen_parameter": 1.3, "slope_cm-1_per_GPa": 1.4, "kinetic_energy_and_motion": "Sr 66%, S 19%, Sc 15%"}, {"frequency_cm-1": 84, "symmetry": "Au", "allowed_in": "neither Raman nor infrared", "gruneisen_parameter": 2.1, "slope_cm-1_per_GPa": 2.3, "kinetic_energy_and_motion": "Sc 55%, S 37%"}, {"frequency_cm-1": 88, "symmetry": "B3u", "allowed_in": "infrared", "gruneisen_parameter": 1.1, "slope_cm-1_per_GPa": 1.4, "kinetic_energy_and_motion": "S 41%, Sc 33%, Sr 25%"}, {"frequency_cm-1": 90, "symmetry": "B3g", "allowed_in": "Raman", "gruneisen_parameter": 1.9, "slope_cm-1_per_GPa": 2.3, "kinetic_energy_and_motion": "Sr 87%"}, {"frequency_cm-1": 93, "symmetry": "Ag", "allowed_in": "Raman", "gruneisen_parameter": 1.4, "slope_cm-1_per_GPa": 1.8, "kinetic_energy_and_motion": "Sr 81%"}, {"frequency_cm-1": 97, "symmetry": "B2g", "allowed_in": "Raman", "gruneisen_parameter": 0.8, "slope_cm-1_per_GPa": 1.1, "kinetic_energy_and_motion": "Sr 70%, Sc 16%"}, {"frequency_cm-1": 101, "symmetry": "B2u", "allowed_in": "infrared", "gruneisen_parameter": 1.2, "slope_cm-1_per_GPa": 1.7, "kinetic_energy_and_motion": "Sc 64%, S 36%"}, {"frequency_cm-1": 104, "symmetry": "Au", "allowed_in": "neither Raman nor infrared", "gruneisen_parameter": 1.9, "slope_cm-1_per_GPa": 2.7, "kinetic_energy_and_motion": "Sr 52%, Sc 29%, S 20%"}, {"frequency_cm-1": 108, "symmetry": "B1u", "allowed_in": "infrared", "gruneisen_parameter": 1.6, "slope_cm-1_per_GPa": 2.2, "kinetic_energy_and_motion": "Sc 37%, S 35%, Sr 28%"}, {"frequency_cm-1": 111, "symmetry": "B1g", "allowed_in": "Raman", "gruneisen_parameter": 1.4, "slope_cm-1_per_GPa": 2.0, "kinetic_energy_and_motion": "Sc 50%, S 28%, Sr 22%"}, {"frequency_cm-1": 111, "symmetry": "B2g", "allowed_in": "Raman", "gruneisen_parameter": 1.6, "slope_cm-1_per_GPa": 2.4, "kinetic_energy_and_motion": "Sr 77%"}, {"frequency_cm-1": 114, "symmetry": "B2u", "allowed_in": "infrared", "gruneisen_parameter": 2.5, "slope_cm-1_per_GPa": 3.8, "kinetic_energy_and_motion": "Sr 68%, Sc 24%"}, {"frequency_cm-1": 114, "symmetry": "B3g", "allowed_in": "Raman", "gruneisen_parameter": 1.0, "slope_cm-1_per_GPa": 1.6, "kinetic_energy_and_motion": "Sc 71%, S 28%"}, {"frequency_cm-1": 115, "symmetry": "Ag", "allowed_in": "Raman", "gruneisen_parameter": 1.6, "slope_cm-1_per_GPa": 2.5, "kinetic_energy_and_motion": "Sr 41%, Sc 31%, S 27%"}, {"frequency_cm-1": 123, "symmetry": "B3g", "allowed_in": "Raman", "gruneisen_parameter": 1.2, "slope_cm-1_per_GPa": 1.9, "kinetic_energy_and_motion": "Sc 62%, S 30%"}, {"frequency_cm-1": 126, "symmetry": "B2g", "allowed_in": "Raman", "gruneisen_parameter": 1.9, "slope_cm-1_per_GPa": 3.2, "kinetic_energy_and_motion": "S 67%, Sc 30%"}, {"frequency_cm-1": 130, "symmetry": "B1g", "allowed_in": "Raman", "gruneisen_parameter": 1.4, "slope_cm-1_per_GPa": 2.4, "kinetic_energy_and_motion": "Sc 73%, S 19%"}, {"frequency_cm-1": 134, "symmetry": "B3u", "allowed_in": "infrared", "gruneisen_parameter": 2.2, "slope_cm-1_per_GPa": 3.9, "kinetic_energy_and_motion": "Sr 57%, S 26%, Sc 17%"}, {"frequency_cm-1": 143, "symmetry": "B1u", "allowed_in": "infrared", "gruneisen_parameter": 1.9, "slope_cm-1_per_GPa": 3.7, "kinetic_energy_and_motion": "Sr 66%, S 23%"}, {"frequency_cm-1": 152, "symmetry": "B3u", "allowed_in": "infrared", "gruneisen_parameter": 1.9, "slope_cm-1_per_GPa": 4.0, "kinetic_energy_and_motion": "S 45%, Sr 30%, Sc 25%"}, {"frequency_cm-1": 153, "symmetry": "B1u", "allowed_in": "infrared", "gruneisen_parameter": 1.5, "slope_cm-1_per_GPa": 3.1, "kinetic_energy_and_motion": "S 50%, Sc 44%"}, {"frequency_cm-1": 155, "symmetry": "B2g", "allowed_in": "Raman", "gruneisen_parameter": 1.0, "slope_cm-1_per_GPa": 2.0, "kinetic_energy_and_motion": "S 41%, Sc 36%, Sr 23%"}, {"frequency_cm-1": 164, "symmetry": "B1u", "allowed_in": "infrared", "gruneisen_parameter": 1.6, "slope_cm-1_per_GPa": 3.5, "kinetic_energy_and_motion": "S 95%"}, {"frequency_cm-1": 169, "symmetry": "Ag", "allowed_in": "Raman", "gruneisen_parameter": 1.6, "slope_cm-1_per_GPa": 3.6, "kinetic_energy_and_motion": "S 62%, Sc 35%"}, {"frequency_cm-1": 178, "symmetry": "B2g", "allowed_in": "Raman", "gruneisen_parameter": 1.17, "slope_cm-1_per_GPa": 2.8, "kinetic_energy_and_motion": "S 64%, Sc 35%"}, {"frequency_cm-1": 179, "symmetry": "B3u", "allowed_in": "infrared", "gruneisen_parameter": 1.41, "slope_cm-1_per_GPa": 3.4, "kinetic_energy_and_motion": "S 82%, Sc 17%"}, {"frequency_cm-1": 180, "symmetry": "B1u", "allowed_in": "infrared", "gruneisen_parameter": 2.01, "slope_cm-1_per_GPa": 4.8, "kinetic_energy_and_motion": "S 49%, Sc 30%, Sr 20%"}, {"frequency_cm-1": 180, "symmetry": "Ag", "allowed_in": "Raman", "gruneisen_parameter": 1.63, "slope_cm-1_per_GPa": 3.9, "kinetic_energy_and_motion": "S 81%, Sr 15%"}, {"frequency_cm-1": 188, "symmetry": "B3u", "allowed_in": "infrared", "gruneisen_parameter": 1.91, "slope_cm-1_per_GPa": 4.8, "kinetic_energy_and_motion": "S 55%, Sc 30%, Sr 16%"}, {"frequency_cm-1": 188, "symmetry": "B2g", "allowed_in": "Raman", "gruneisen_parameter": 1.23, "slope_cm-1_per_GPa": 3.1, "kinetic_energy_and_motion": "S 57%, Sc 27%, Sr 17%"}, {"frequency_cm-1": 191, "symmetry": "Ag", "allowed_in": "Raman", "gruneisen_parameter": 1.13, "slope_cm-1_per_GPa": 2.9, "kinetic_energy_and_motion": "S 53%, Sc 41%"}, {"frequency_cm-1": 208, "symmetry": "Ag", "allowed_in": "Raman", "gruneisen_parameter": 0.56, "slope_cm-1_per_GPa": 1.5, "kinetic_energy_and_motion": "Sc 53%, S 43%"}, {"frequency_cm-1": 211, "symmetry": "B2u", "allowed_in": "infrared", "gruneisen_parameter": 2.08, "slope_cm-1_per_GPa": 5.8, "kinetic_energy_and_motion": "S 93%; stretches Sc–S"}, {"frequency_cm-1": 212, "symmetry": "Au", "allowed_in": "neither Raman nor infrared", "gruneisen_parameter": 2.15, "slope_cm-1_per_GPa": 6.1, "kinetic_energy_and_motion": "S 88%; stretches Sc–S"}, {"frequency_cm-1": 213, "symmetry": "B3u", "allowed_in": "infrared", "gruneisen_parameter": 1.77, "slope_cm-1_per_GPa": 5.0, "kinetic_energy_and_motion": "S 75%, Sc 24%"}, {"frequency_cm-1": 213, "symmetry": "B1g", "allowed_in": "Raman", "gruneisen_parameter": 2.29, "slope_cm-1_per_GPa": 6.5, "kinetic_energy_and_motion": "S 82%, Sc 17%; stretches Sc–S"}, {"frequency_cm-1": 214, "symmetry": "B3g", "allowed_in": "Raman", "gruneisen_parameter": 2.4, "slope_cm-1_per_GPa": 6.9, "kinetic_energy_and_motion": "S 80%, Sc 18%; stretches Sc–S"}, {"frequency_cm-1": 218, "symmetry": "B1u", "allowed_in": "infrared", "gruneisen_parameter": 1.72, "slope_cm-1_per_GPa": 5.0, "kinetic_energy_and_motion": "S 75%, Sc 24%"}, {"frequency_cm-1": 219, "symmetry": "B2u", "allowed_in": "infrared", "gruneisen_parameter": 1.79, "slope_cm-1_per_GPa": 5.2, "kinetic_energy_and_motion": "S 77%, Sc 23%; stretches Sc–S"}, {"frequency_cm-1": 222, "symmetry": "Au", "allowed_in": "neither Raman nor infrared", "gruneisen_parameter": 1.88, "slope_cm-1_per_GPa": 5.6, "kinetic_energy_and_motion": "S 67%, Sc 31%; stretches Sc–S"}, {"frequency_cm-1": 224, "symmetry": "B2g", "allowed_in": "Raman", "gruneisen_parameter": 1.07, "slope_cm-1_per_GPa": 3.2, "kinetic_energy_and_motion": "S 57%, Sc 42%"}, {"frequency_cm-1": 227, "symmetry": "Au", "allowed_in": "neither Raman nor infrared", "gruneisen_parameter": 1.78, "slope_cm-1_per_GPa": 5.4, "kinetic_energy_and_motion": "S 89%; stretches Sc–S"}, {"frequency_cm-1": 228, "symmetry": "B3g", "allowed_in": "Raman", "gruneisen_parameter": 1.39, "slope_cm-1_per_GPa": 4.2, "kinetic_energy_and_motion": "S 90%; stretches Sc–S"}, {"frequency_cm-1": 229, "symmetry": "B2u", "allowed_in": "infrared", "gruneisen_parameter": 1.91, "slope_cm-1_per_GPa": 5.8, "kinetic_energy_and_motion": "S 76%, Sc 21%; stretches Sc–S"}, {"frequency_cm-1": 232, "symmetry": "Ag", "allowed_in": "Raman", "gruneisen_parameter": 1.42, "slope_cm-1_per_GPa": 4.4, "kinetic_energy_and_motion": "S 82%, Sc 15%"}, {"frequency_cm-1": 232, "symmetry": "B1g", "allowed_in": "Raman", "gruneisen_parameter": 1.55, "slope_cm-1_per_GPa": 4.8, "kinetic_energy_and_motion": "S 82%, Sc 15%; stretches Sc–S"}, {"frequency_cm-1": 236, "symmetry": "B1g", "allowed_in": "Raman", "gruneisen_parameter": 1.48, "slope_cm-1_per_GPa": 4.7, "kinetic_energy_and_motion": "S 97%; stretches Sc–S"}, {"frequency_cm-1": 239, "symmetry": "B3g", "allowed_in": "Raman", "gruneisen_parameter": 1.61, "slope_cm-1_per_GPa": 5.1, "kinetic_energy_and_motion": "S 92%; stretches Sc–S"}, {"frequency_cm-1": 240, "symmetry": "B2g", "allowed_in": "Raman", "gruneisen_parameter": 1.15, "slope_cm-1_per_GPa": 3.7, "kinetic_energy_and_motion": "S 88%"}, {"frequency_cm-1": 241, "symmetry": "Au", "allowed_in": "neither Raman nor infrared", "gruneisen_parameter": 1.74, "slope_cm-1_per_GPa": 5.6, "kinetic_energy_and_motion": "S 65%, Sc 35%; stretches Sc–S"}, {"frequency_cm-1": 242, "symmetry": "B2u", "allowed_in": "infrared", "gruneisen_parameter": 1.71, "slope_cm-1_per_GPa": 5.5, "kinetic_energy_and_motion": "S 67%, Sc 33%; stretches Sc–S"}, {"frequency_cm-1": 245, "symmetry": "B3g", "allowed_in": "Raman", "gruneisen_parameter": 1.78, "slope_cm-1_per_GPa": 5.8, "kinetic_energy_and_motion": "S 70%, Sc 30%; stretches Sc–S"}, {"frequency_cm-1": 246, "symmetry": "B1g", "allowed_in": "Raman", "gruneisen_parameter": 1.81, "slope_cm-1_per_GPa": 6.0, "kinetic_energy_and_motion": "S 73%, Sc 26%; stretches Sc–S"}, {"frequency_cm-1": 248, "symmetry": "Ag", "allowed_in": "Raman", "gruneisen_parameter": 1.79, "slope_cm-1_per_GPa": 5.9, "kinetic_energy_and_motion": "S 73%, Sc 26%; stretches Sc–S"}, {"frequency_cm-1": 248, "symmetry": "B2g", "allowed_in": "Raman", "gruneisen_parameter": 1.25, "slope_cm-1_per_GPa": 4.1, "kinetic_energy_and_motion": "S 65%, Sc 35%; stretches Sc–S"}, {"frequency_cm-1": 249, "symmetry": "B3u", "allowed_in": "infrared", "gruneisen_parameter": 1.39, "slope_cm-1_per_GPa": 4.6, "kinetic_energy_and_motion": "S 65%, Sc 35%; stretches Sc–S"}, {"frequency_cm-1": 257, "symmetry": "B1u", "allowed_in": "infrared", "gruneisen_parameter": 1.62, "slope_cm-1_per_GPa": 5.5, "kinetic_energy_and_motion": "S 64%, Sc 36%; stretches Sc–S"}, {"frequency_cm-1": 262, "symmetry": "Ag", "allowed_in": "Raman", "gruneisen_parameter": 1.55, "slope_cm-1_per_GPa": 5.4, "kinetic_energy_and_motion": "S 60%, Sc 40%; stretches Sc–S"}, {"frequency_cm-1": 266, "symmetry": "B2g", "allowed_in": "Raman", "gruneisen_parameter": 1.23, "slope_cm-1_per_GPa": 4.4, "kinetic_energy_and_motion": "S 70%, Sc 29%"}, {"frequency_cm-1": 269, "symmetry": "B3u", "allowed_in": "infrared", "gruneisen_parameter": 1.74, "slope_cm-1_per_GPa": 6.2, "kinetic_energy_and_motion": "S 92%; stretches Sc–S"}, {"frequency_cm-1": 272, "symmetry": "B1u", "allowed_in": "infrared", "gruneisen_parameter": 1.87, "slope_cm-1_per_GPa": 6.8, "kinetic_energy_and_motion": "S 72%, Sc 28%; stretches Sc–S"}, {"frequency_cm-1": 278, "symmetry": "B1u", "allowed_in": "infrared", "gruneisen_parameter": 1.16, "slope_cm-1_per_GPa": 4.3, "kinetic_energy_and_motion": "S 66%, Sc 33%; stretches Sc–S"}, {"frequency_cm-1": 284, "symmetry": "B3u", "allowed_in": "infrared", "gruneisen_parameter": 1.52, "slope_cm-1_per_GPa": 5.7, "kinetic_energy_and_motion": "Sc 53%, S 47%; stretches Sc–S"}, {"frequency_cm-1": 293, "symmetry": "Ag", "allowed_in": "Raman", "gruneisen_parameter": 1.3, "slope_cm-1_per_GPa": 5.1, "kinetic_energy_and_motion": "S 68%, Sc 30%; stretches Sc–S"}, {"frequency_cm-1": 297, "symmetry": "Ag", "allowed_in": "Raman", "gruneisen_parameter": 1.18, "slope_cm-1_per_GPa": 4.7, "kinetic_energy_and_motion": "S 83%, Sc 16%"}, {"frequency_cm-1": 301, "symmetry": "B2g", "allowed_in": "Raman", "gruneisen_parameter": 1.51, "slope_cm-1_per_GPa": 6.0, "kinetic_energy_and_motion": "S 51%, Sc 49%; stretches Sc–S"}, {"frequency_cm-1": 317, "symmetry": "B1u", "allowed_in": "infrared", "gruneisen_parameter": 1.12, "slope_cm-1_per_GPa": 4.7, "kinetic_energy_and_motion": "S 92%; stretches Sc–S"}, {"frequency_cm-1": 321, "symmetry": "B2g", "allowed_in": "Raman", "gruneisen_parameter": 1.39, "slope_cm-1_per_GPa": 6.0, "kinetic_energy_and_motion": "S 84%; stretches Sc–S"}, {"frequency_cm-1": 329, "symmetry": "Ag", "allowed_in": "Raman", "gruneisen_parameter": 1.25, "slope_cm-1_per_GPa": 5.5, "kinetic_energy_and_motion": "Sc 50%, S 49%; stretches Sc–S"}, {"frequency_cm-1": 330, "symmetry": "B3u", "allowed_in": "infrared", "gruneisen_parameter": 1.09, "slope_cm-1_per_GPa": 4.8, "kinetic_energy_and_motion": "S 71%, Sc 28%; stretches Sc–S"}, {"frequency_cm-1": 335, "symmetry": "B3u", "allowed_in": "infrared", "gruneisen_parameter": 1.01, "slope_cm-1_per_GPa": 4.5, "kinetic_energy_and_motion": "S 74%, Sc 25%; stretches Sc–S"}, {"frequency_cm-1": 342, "symmetry": "B2g", "allowed_in": "Raman", "gruneisen_parameter": 1.15, "slope_cm-1_per_GPa": 5.3, "kinetic_energy_and_motion": "S 67%, Sc 32%; stretches Sc–S"}, {"frequency_cm-1": 345, "symmetry": "B1u", "allowed_in": "infrared", "gruneisen_parameter": 0.92, "slope_cm-1_per_GPa": 4.2, "kinetic_energy_and_motion": "S 52%, Sc 47%; stretches Sc–S"}, {"frequency_cm-1": 358, "symmetry": "Ag", "allowed_in": "Raman", "gruneisen_parameter": 1.27, "slope_cm-1_per_GPa": 6.0, "kinetic_energy_and_motion": "S 74%, Sc 25%; stretches Sc–S"}, {"frequency_cm-1": 366, "symmetry": "B1u", "allowed_in": "infrared", "gruneisen_parameter": 0.99, "slope_cm-1_per_GPa": 4.8, "kinetic_energy_and_motion": "S 58%, Sc 42%; stretches Sc–S"}, {"frequency_cm-1": 372, "symmetry": "B2g", "allowed_in": "Raman", "gruneisen_parameter": 1.14, "slope_cm-1_per_GPa": 5.7, "kinetic_energy_and_motion": "S 64%, Sc 34%; stretches Sc–S"}, {"frequency_cm-1": 374, "symmetry": "B3u", "allowed_in": "infrared", "gruneisen_parameter": 0.91, "slope_cm-1_per_GPa": 4.5, "kinetic_energy_and_motion": "S 51%, Sc 49%; stretches Sc–S"}], "bulk_modulus_GPa": 75, "percent_change_of_axes_for_1_percent_of_volume": {"a": 0.4, "b": 0.32, "c": 0.29}}, "structure": {"cell": {"a": 11.692, "b": 3.793, "c": 13.707}, "sites": [["Sr", "4c", 0.2392, 0.25, 0.1661], ["Sc", "4c", 0.0598, 0.25, 0.3903], ["Sc", "4c", 0.0811, 0.25, 0.9014], ["S", "4c", 0.0863, 0.25, 0.5747], ["S", "4c", 0.2964, 0.25, 0.8398], ["S", "4c", 0.3777, 0.25, 0.5269], ["S", "4c", 0.4721, 0.25, 0.2844]], "relaxed_in": "r²SCAN", "starting_structure": "a measured one from the Crystallography Open Database"}, "ground_state": {"method": "r²SCAN", "program": "dft", "energy_above_hull_meV_per_atom": 0, "magnetic_order": "none"}, "notes_on_the_results": {"notes": ["A separate calculation of its harmonic spectrum, by frozen waves, found no imaginary mode at its own wavevectors."]}, "run_times": {"this_property": ["r²SCAN relaxation in a fixed cell, 6 runs (28 atoms, 64 k-points): from 17 s (1 step) to 65 s (3 steps) on 16 vCPUs, summing to 3.6 min.", "r²SCAN DFPT Γ-point phonons with their ground state, 3 runs (28 atoms, 24 k-points): 68 s to 1.9 min each on 16 vCPUs, summing to 4.4 min.", "Together these used 2.1 vCPU-hours."]}}